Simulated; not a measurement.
{"formula": "VCrFeGa", "space_group": "F-43m", "property": "Bader charges", "method": {"name": "r²SCAN, with Bader's analysis of the density", "program": "our DFT code", "known_error": "In our tests on over 100 crystals, our DFT code's and VASP's mean charges of an element differed by 0.01 e in the median, and by about 0.3 e at most, in perchlorates, where our DFT code's match a calculation with all the electrons."}, "notes": ["A Bader charge is not an oxidation state: in a salt it's usually smaller, and in an alloy it also counts how the atoms share the space.", "Our own script averages the atoms' charges, and gives any maximum of the density on a bond between two like atoms of a non-metal or metalloid to those atoms.", "Electrons between the atoms, as in an electride, count as an atom's unless the density has a maximum there.", "The remaining notes are on the crystal's structure and ground state.", "r²SCAN puts the magnetic metals Cr, Fe and Co too low in energy beside many of their compounds, so one that has been made can seem unstable, most of all where that element is among its competing phases.", "r²SCAN can give a metal moments that are too large, or that the real one lacks, and can choose the wrong order."], "structure": {"cell": {"a": 5.939}, "sites": [["V", "4a", 0, 0, 0], ["Cr", "4c", 0.25, 0.25, 0.25], ["Fe", "4d", 0.75, 0.75, 0.75], ["Ga", "4b", 0.5, 0.5, 0.5]], "relaxed_in": "r²SCAN", "starting_structure": "a calculated one from the Open Quantum Materials Database"}, "values": {"mean_charges_e": {"V": 0.65, "Cr": 0.18, "Fe": -0.36, "Ga": -0.48}, "mean_basin_volumes_Å3": {"V": 11.4, "Cr": 12.5, "Fe": 13.6, "Ga": 14.9}}, "ground_state": {"method": "r²SCAN", "program": "our DFT code", "energy_above_hull_meV_per_atom": 64, "magnetic_order": "ferrimagnetic"}, "run_times": {"this_property": ["Our DFT code, r²SCAN single point with Bader charges (4 atoms, 16×16×16 k-mesh, spin-polarised): 2.0 min on 4 vCPUs (Intel Xeon)."]}}